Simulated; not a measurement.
{"series": "A molecule breaks one of a surface atom's bonds (the etchant: HF; the surface: amorphous SiO₂ with 4.1 F per nm²; the site: 2; the bond: to *O (a back bond); the atom's end groups: F₂; the atom's bonds to the solid: 2)", "what_changes": "the proton's relay", "about": "These values are gathered from the members' own records, and the series may have further members that aren't given here. A pair of members is compared in the methods that have both. The methods disagree on it if two put it in opposite orders, each by more than any stated margin, and it's otherwise too close to tell if one is within that margin. Signs are counted likewise. A percentage is null where the mean size is within the margin. Agreement between methods doesn't show that they're right.", "quantities": [{"quantity": "the barrier from the lowest earlier minimum on the surface to the saddle, in eV", "methods_and_checks": ["Plane-wave PAW DFT on slabs in VASP 6.6.1, with no zero-point terms. A learned potential proposed the structures, r²SCAN+rVV10 converged them, and any other method is a single point on those. Where 17 saddles from the same search were set against experiments, mostly for small molecules on silicon and metals, r²SCAN+rVV10's energy from the gas was off by 0.38 eV on average (70% of their mean size), and too low in 16. Against seven measured activation energies of eliminations from silanes, halodisilanes and germanes in the gas, r²SCAN+rVV10 with zero-point terms was off by 0.18 eV on average (8%), and missed our mark on the changes between like reactions (0.28 eV off, or about 100% of their mean size). On those molecules ωB97M-V (7%) and CCSD(T) (5%) met our marks. The highest step of one atom's removal didn't predict the measured activation energies of eight whole etches of Si and SiO₂, and missed our mark. Three of those, all by halogens or their atoms, had a stage for which no path to a stable product was found, and the other five were off by 0.8 eV on average (about 80%). These checks, and any counts of repeated searches, are from calculations in our DFT code, another code. The quickest 26 of 28 steps that were searched afresh in both codes had the same sort of outcome, though in one a search found only a part of the path. Their r²SCAN+rVV10 barriers and other energies differed by a mean 0.018 eV (under 2%), and by at most 0.05 eV but for two reaction energies (0.13 and 0.28 eV), whose searches probably found different products. The other 2 weren't compared. RPBE has no dispersion term, so can put a state that dispersion binds, as it does a large adsorbed molecule, far too high. The methods' agreement is therefore also counted without it. A value “on a cluster” is a hybrid's on the slab, corrected to the named method on a cluster that is cut from it, and so isn't independent of that hybrid's."], "members": [{"member": "HF", "note": "Its own record lists a doubt.", "r²SCAN+rVV10": 0.74, "CCSD(T) on a cluster": 0.95, "HSE06-D3(BJ)": 0.78, "rev-vdW-DF2": 0.67, "RPBE": 0.61, "ωB97M-V on a cluster": 0.8}, {"member": "H₂O", "note": "Its own record lists a doubt.", "r²SCAN+rVV10": 0.4, "CCSD(T) on a cluster": 0.49, "HSE06-D3(BJ)": 0.42, "rev-vdW-DF2": 0.38, "ωB97M-V on a cluster": 0.37}, {"member": "NH₃", "note": "Only a later part of the step has a saddle."}, {"member": "none", "note": "Its own record lists a doubt.", "r²SCAN+rVV10": 1.04, "CCSD(T) on a cluster": 1.18, "HSE06-D3(BJ)": 1.05, "rev-vdW-DF2": 0.93, "RPBE": 0.87, "ωB97M-V on a cluster": 1.07}]}, {"quantity": "the largest rise on the whole way from the reactants to the products, any desorption included, in eV", "methods_and_checks": ["Plane-wave PAW DFT on slabs in VASP 6.6.1, with no zero-point terms. A learned potential proposed the structures, r²SCAN+rVV10 converged them, and any other method is a single point on those. Where 17 saddles from the same search were set against experiments, mostly for small molecules on silicon and metals, r²SCAN+rVV10's energy from the gas was off by 0.38 eV on average (70% of their mean size), and too low in 16. Against seven measured activation energies of eliminations from silanes, halodisilanes and germanes in the gas, r²SCAN+rVV10 with zero-point terms was off by 0.18 eV on average (8%), and missed our mark on the changes between like reactions (0.28 eV off, or about 100% of their mean size). On those molecules ωB97M-V (7%) and CCSD(T) (5%) met our marks. The highest step of one atom's removal didn't predict the measured activation energies of eight whole etches of Si and SiO₂, and missed our mark. Three of those, all by halogens or their atoms, had a stage for which no path to a stable product was found, and the other five were off by 0.8 eV on average (about 80%). These checks, and any counts of repeated searches, are from calculations in our DFT code, another code. The quickest 26 of 28 steps that were searched afresh in both codes had the same sort of outcome, though in one a search found only a part of the path. Their r²SCAN+rVV10 barriers and other energies differed by a mean 0.018 eV (under 2%), and by at most 0.05 eV but for two reaction energies (0.13 and 0.28 eV), whose searches probably found different products. The other 2 weren't compared. RPBE has no dispersion term, so can put a state that dispersion binds, as it does a large adsorbed molecule, far too high. The methods' agreement is therefore also counted without it. A value “on a cluster” is a hybrid's on the slab, corrected to the named method on a cluster that is cut from it, and so isn't independent of that hybrid's."], "members": [{"member": "HF", "note": "Its own record lists a doubt.", "r²SCAN+rVV10": 0.74, "CCSD(T) on a cluster": 0.95, "HSE06-D3(BJ)": 0.78, "rev-vdW-DF2": 0.67, "RPBE": 0.73, "ωB97M-V on a cluster": 0.8}, {"member": "H₂O", "note": "Its own record lists a doubt. It includes the relay's own desorption.", "r²SCAN+rVV10": 0.76, "CCSD(T) on a cluster": 0.54, "HSE06-D3(BJ)": 0.62, "rev-vdW-DF2": 0.67, "ωB97M-V on a cluster": 0.55}, {"member": "NH₃", "note": "Only a later part of the step has a saddle."}, {"member": "none", "note": "Its own record lists a doubt.", "r²SCAN+rVV10": 1.04, "CCSD(T) on a cluster": 1.18, "HSE06-D3(BJ)": 1.05, "rev-vdW-DF2": 0.93, "RPBE": 1.08, "ωB97M-V on a cluster": 1.07}]}, {"quantity": "the saddle's energy from the gas, in eV", "methods_and_checks": ["Plane-wave PAW DFT on slabs in VASP 6.6.1, with no zero-point terms. A learned potential proposed the structures, r²SCAN+rVV10 converged them, and any other method is a single point on those. Where 17 saddles from the same search were set against experiments, mostly for small molecules on silicon and metals, r²SCAN+rVV10's energy from the gas was off by 0.38 eV on average (70% of their mean size), and too low in 16. Against seven measured activation energies of eliminations from silanes, halodisilanes and germanes in the gas, r²SCAN+rVV10 with zero-point terms was off by 0.18 eV on average (8%), and missed our mark on the changes between like reactions (0.28 eV off, or about 100% of their mean size). On those molecules ωB97M-V (7%) and CCSD(T) (5%) met our marks. The highest step of one atom's removal didn't predict the measured activation energies of eight whole etches of Si and SiO₂, and missed our mark. Three of those, all by halogens or their atoms, had a stage for which no path to a stable product was found, and the other five were off by 0.8 eV on average (about 80%). These checks, and any counts of repeated searches, are from calculations in our DFT code, another code. The quickest 26 of 28 steps that were searched afresh in both codes had the same sort of outcome, though in one a search found only a part of the path. Their r²SCAN+rVV10 barriers and other energies differed by a mean 0.018 eV (under 2%), and by at most 0.05 eV but for two reaction energies (0.13 and 0.28 eV), whose searches probably found different products. The other 2 weren't compared. RPBE has no dispersion term, so can put a state that dispersion binds, as it does a large adsorbed molecule, far too high. The methods' agreement is therefore also counted without it. A value “on a cluster” is a hybrid's on the slab, corrected to the named method on a cluster that is cut from it, and so isn't independent of that hybrid's."], "members": [{"member": "HF", "note": "Its own record lists a doubt.", "r²SCAN+rVV10": -0.14, "HSE06-D3(BJ)": 0.13, "rev-vdW-DF2": -0.03, "RPBE": 0.73, "ωB97M-V on a cluster": 0.17}, {"member": "H₂O", "note": "Its own record lists a doubt.", "r²SCAN+rVV10": -0.75, "CCSD(T) on a cluster": -0.36, "HSE06-D3(BJ)": -0.51, "rev-vdW-DF2": -0.6, "RPBE": 0.33, "ωB97M-V on a cluster": -0.52}, {"member": "NH₃", "note": "Only a later part of the step has a saddle."}, {"member": "none", "note": "Its own record lists a doubt.", "r²SCAN+rVV10": 0.68, "CCSD(T) on a cluster": 0.97, "HSE06-D3(BJ)": 0.84, "rev-vdW-DF2": 0.7, "RPBE": 1.08, "ωB97M-V on a cluster": 0.85}]}, {"quantity": "the adsorption energy, in eV"}, {"quantity": "the reaction energy, in eV", "methods_and_checks": ["Plane-wave PAW DFT on slabs in VASP 6.6.1, with no zero-point terms. A learned potential proposed the structures, r²SCAN+rVV10 converged them, and any other method is a single point on those. Where 17 saddles from the same search were set against experiments, mostly for small molecules on silicon and metals, r²SCAN+rVV10's energy from the gas was off by 0.38 eV on average (70% of their mean size), and too low in 16. Against seven measured activation energies of eliminations from silanes, halodisilanes and germanes in the gas, r²SCAN+rVV10 with zero-point terms was off by 0.18 eV on average (8%), and missed our mark on the changes between like reactions (0.28 eV off, or about 100% of their mean size). On those molecules ωB97M-V (7%) and CCSD(T) (5%) met our marks. The highest step of one atom's removal didn't predict the measured activation energies of eight whole etches of Si and SiO₂, and missed our mark. Three of those, all by halogens or their atoms, had a stage for which no path to a stable product was found, and the other five were off by 0.8 eV on average (about 80%). These checks, and any counts of repeated searches, are from calculations in our DFT code, another code. The quickest 26 of 28 steps that were searched afresh in both codes had the same sort of outcome, though in one a search found only a part of the path. Their r²SCAN+rVV10 barriers and other energies differed by a mean 0.018 eV (under 2%), and by at most 0.05 eV but for two reaction energies (0.13 and 0.28 eV), whose searches probably found different products. The other 2 weren't compared. RPBE has no dispersion term, so can put a state that dispersion binds, as it does a large adsorbed molecule, far too high. The methods' agreement is therefore also counted without it. A value “on a cluster” is a hybrid's on the slab, corrected to the named method on a cluster that is cut from it, and so isn't independent of that hybrid's. A relay comes back unchanged, so it can't change this energy. Any differences here only show which forms of the surface and the product each case's search found."], "members": [{"member": "HF", "note": "Its own record lists a doubt.", "r²SCAN+rVV10": -0.39, "CCSD(T) on a cluster": -0.31, "HSE06-D3(BJ)": -0.31, "rev-vdW-DF2": -0.3, "RPBE": -0.1, "ωB97M-V on a cluster": -0.34}, {"member": "H₂O", "note": "Its own record lists a doubt.", "r²SCAN+rVV10": -0.39, "CCSD(T) on a cluster": -0.31, "HSE06-D3(BJ)": -0.3, "rev-vdW-DF2": -0.3, "RPBE": -0.1, "ωB97M-V on a cluster": -0.34}, {"member": "NH₃", "note": "Its own record lists a doubt.", "r²SCAN+rVV10": -0.39, "CCSD(T) on a cluster": -0.3, "HSE06-D3(BJ)": -0.3, "rev-vdW-DF2": -0.31, "RPBE": -0.11, "ωB97M-V on a cluster": -0.34}, {"member": "none", "note": "Its own record lists a doubt.", "r²SCAN+rVV10": -0.39, "CCSD(T) on a cluster": -0.31, "HSE06-D3(BJ)": -0.31, "rev-vdW-DF2": -0.31, "RPBE": -0.11, "ωB97M-V on a cluster": -0.34}], "agreement": {"margin": 0.03, "all methods but CCSD(T) on a cluster and RPBE and ωB97M-V on a cluster": {"on_each_member's_sign": {"agree": 4, "disagree": 0}, "on_each_pair's_order": {"agree": 0, "disagree": 0, "too_close_to_tell": 6}}, "all methods": {"on_each_member's_sign": {"agree": 4, "disagree": 0}, "on_each_pair's_order": {"agree": 0, "disagree": 0, "too_close_to_tell": 6}}, "HSE06-D3(BJ) against r²SCAN+rVV10": {"on_each_member's_sign": {"agree": 4, "disagree": 0}, "on_each_pair's_order": {"agree": 0, "disagree": 0, "too_close_to_tell": 6}, "mean_difference": 0.085, "mean_absolute_difference_as_percent_of_the_mean_size": 21.8, "mean_absolute_difference_in_changes_between_members_as_percent_of_their_mean_size": null}, "rev-vdW-DF2 against r²SCAN+rVV10": {"on_each_member's_sign": {"agree": 4, "disagree": 0}, "on_each_pair's_order": {"agree": 0, "disagree": 0, "too_close_to_tell": 6}, "mean_difference": 0.085, "mean_absolute_difference_as_percent_of_the_mean_size": 21.8, "mean_absolute_difference_in_changes_between_members_as_percent_of_their_mean_size": null}, "CCSD(T) on a cluster against r²SCAN+rVV10": {"on_each_member's_sign": {"agree": 4, "disagree": 0}, "on_each_pair's_order": {"agree": 0, "disagree": 0, "too_close_to_tell": 6}, "mean_difference": 0.0825, "mean_absolute_difference_as_percent_of_the_mean_size": 21.2, "mean_absolute_difference_in_changes_between_members_as_percent_of_their_mean_size": null}, "RPBE against r²SCAN+rVV10": {"on_each_member's_sign": {"agree": 4, "disagree": 0}, "on_each_pair's_order": {"agree": 0, "disagree": 0, "too_close_to_tell": 6}, "mean_difference": 0.285, "mean_absolute_difference_as_percent_of_the_mean_size": 73.1, "mean_absolute_difference_in_changes_between_members_as_percent_of_their_mean_size": null}, "ωB97M-V on a cluster against r²SCAN+rVV10": {"on_each_member's_sign": {"agree": 4, "disagree": 0}, "on_each_pair's_order": {"agree": 0, "disagree": 0, "too_close_to_tell": 6}, "mean_difference": 0.05, "mean_absolute_difference_as_percent_of_the_mean_size": 12.8, "mean_absolute_difference_in_changes_between_members_as_percent_of_their_mean_size": null}}}]}